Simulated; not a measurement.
{"formula": "FeNi12Ge3", "space_group": "P4/mmm", "property": "magnetic ground state among collinear orders", "method": {"name": "r²SCAN", "program": "dft", "known_error": "On metals of V to Ni other than oxides and halides in our tests, it told rightly whether a magnet has a net moment or is an antiferromagnet in 82 of 96, made strong magnets' net moments 14% too large on average, and gave moments to 13 of 22 that have no magnetic order. Its competing phases and elements may have used any of our builds. Put on one zero, their energies agreed within 0.13 meV per atom in nine of ten, but about one magnetic run in fifty ended in another state."}, "notes": ["The moments are spins alone, and a site's is that within a sphere whose radius is about 0.4 of its atom's shortest bond.", "A label such as Ni1 counts that element's sites, in the structure's order.", "Moments that are too large can reverse the polarisation's sign, as they do in iron.", "r²SCAN puts the magnetic metals Cr, Fe and Co too low in energy beside many of their compounds, so one that has been made can seem unstable, most of all where that element is among its competing phases.", "In our tests r²SCAN made most magnetic metals' net moments too large, a few by over half. A weak moment can be several times too large, and even a large one may not be real."], "caution": "Some of these results are doubtful; see the notes after them.", "values": {"magnetic_order": "ferromagnetic", "kind_of_order_is_decided_in_this_method": false, "net_moment_μB_per_formula_unit": 6.5, "magnetisation_T": 0.43, "site_moments_μB": {"Fe": 3.24, "Ni1": 0.78, "Ni2": 0.07, "Ni3": 0.21, "Ni4": 0.59}, "spin_polarisation_at_fermi_level_percent": -54, "list_of_orders": [{"order": "parallel spins", "energy_meV_per_magnetic_atom": 0}, {"order": "spins opposed in none of the Fe–Fe pairs at 3.53 Å, none at 5.00 Å and all at 14.10 Å", "energy_meV_per_magnetic_atom": 1.2}, {"order": "spins opposed in 1/4 of the Fe–Fe pairs at 3.53 Å, half at 5.00 Å and none at 14.10 Å", "energy_meV_per_magnetic_atom": 38}, {"order": "spins opposed in half of the Fe–Fe pairs at 3.53 Å, half at 5.00 Å and all at 14.10 Å", "energy_meV_per_magnetic_atom": 52}, {"order": "spins opposed in all of the Fe–Fe pairs at 3.53 Å, none at 5.00 Å and none at 14.10 Å", "energy_meV_per_magnetic_atom": 68}]}, "structure": {"cell": {"a": 3.533, "c": 14.099}, "sites": [["Fe", "1a", 0, 0, 0], ["Ni", "1c", 0.5, 0.5, 0], ["Ni", "1d", 0.5, 0.5, 0.5], ["Ni", "2h", 0.5, 0.5, 0.2498], ["Ni", "4i", 0, 0.5, 0.1228], ["Ni", "4i", 0, 0.5, 0.3746], ["Ge", "1b", 0, 0, 0.5], ["Ge", "2g", 0, 0, 0.2494]], "relaxed_in": "r²SCAN", "starting_structure": "a calculated one from the Alexandria database"}, "ground_state": {"method": "r²SCAN", "program": "dft", "energy_above_hull_meV_per_atom": 9}, "notes_on_the_results": {"notes": ["By their coarse meshes of k-points, the list's energies can be several meV off.", "The polarisation is averaged over about 0.1 eV, and is negative since it favours the minority spin.", "The magnetic order is undecided, since the lowest states are too close to rank with confidence. One of them has opposed spins and no net moment, and the values are for another.", "This is the lowest state found from ten collinear starts. The list's distances and energies, per magnetic atom, are from rougher runs with fewer k-points, on the structure relaxed from parallel spins. With the full k-points, and relaxed only where that promised a gain, the best other state lies 0.8 meV per magnetic atom higher. The list leaves out further states, from +59 up. The atoms that count as magnetic here are all of the Fe and 5/12 of the Ni."]}}